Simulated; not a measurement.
{"formula": "Pd4Pt5Al4", "space_group": "I4/m", "property": "optical response and colour of a metal", "method": {"name": "r²SCAN", "program": "dft", "known_error": "In our tests on 21 metals, its reflectance near 633 nm missed the measured one by 4 percentage points in the median, but by 19 to 28 in copper, TiN and AuAl₂, and in an earlier test by 38 in VN."}, "notes": ["The spectrum is that of independent particles, without local fields or spin–orbit coupling. The free electrons' damping isn't calculated, but taken as 0.1 eV. The transitions between bands are smeared by 0.1 eV, and their lifetimes, which would smooth peaks and dips, are left out.", "A reflectance is a flat surface's at normal incidence, and the colour is that of its mirror reflection in daylight. They and ε are means over polarisations. The film is free-standing and has that mean ε, and the sunlight is AM1.5G. The sphere is far smaller than the wavelength, and a value for a range is a mean over photon energy.", "The lowest plasmon is taken as the first energy at which ε₁ rises through zero with an ε₂ under 2, or under 5 if that zero is sharp. The strongest peak of energy loss can lie far higher. Over 8 eV ε₁ often grazes zero, so the plasmon can be many eV wide, and another zero could have counted. Its energy hasn't been tested against measurement."], "structure": {"cell": {"a": 9.672, "c": 4.057}, "sites": [["Pd", "8h", 0.1016, 0.387, 0], ["Pt", "2a", 0, 0, 0], ["Pt", "8h", 0.3162, 0.5904, 0], ["Al", "8h", 0.1194, 0.7616, 0]], "relaxed_in": "r²SCAN", "starting_structure": "a calculated one from the Alexandria database"}, "values": {"unscreened_plasma_energy_of_free_electrons_eV": 4.01, "least_unscreened_plasma_energy_over_polarisations_eV": 3.58, "polarisation_of_plasmon_and_onset": "across c", "lowest_plasmon_eV": 18.95, "interband_onset_eV": null, "reflectance_percent": {"450 nm": 54, "550 nm": 59, "633 nm": 62, "650 nm": 63}, "permittivity_at_633_nm": {"ε1": -7.1, "ε2": 21}, "interband_ε2": {"0.5 eV": 59, "0.75 eV": 67, "1 eV": 40, "1.25 eV": 31, "1.5 eV": 31, "2 eV": 20, "3 eV": 10, "5 eV": 6.0}, "plasmonic_quality_−ε1/ε2_at_633_nm": 0.33, "colour_CIELAB": {"L*": 82, "a*": 0, "b*": 4, "C*": 4}, "sunlight_absorbed_by_an_opaque_piece_percent": 37, "daylight_through_a_10_nm_film_percent": 24, "width_of_hyperbolic_range_eV": 0.0, "absorption_of_a_small_sphere_in_water_um2_per_um3": {"400 to 700 nm": 19, "700 to 1350 nm": 4.3}, "mean_interband_ε2_from_800_to_2500_nm": 45}, "ground_state": {"method": "r²SCAN", "program": "dft", "energy_above_hull_meV_per_atom": 32, "magnetic_order": "none"}, "notes_on_the_results": {"notes": ["The free electrons' plasma energy is 4.01 eV (4.2 across c and 3.6 along c). The plasmon is given for light polarised across c, where the crystal conducts best. That polarisation's ε₁ first rises through zero at 4.33 eV, but with an ε₂ of 6.2 that is too damped to count as a plasmon. The lowest zero that is sharp, or has little loss, is the plasmon at 18.95 eV.", "For light polarised across c, the ε₂ of the transitions between bands is already over 1 at 0.3 eV, the lowest energy that is looked at, so no onset is given. A clear window, in which it stays under 1 just above the plasmon, is looked for only where the plasmon lies under 5 eV.", "At 633 nm, depending on the polarisation, it reflects 63% across c and 61% along c, a contrast of 2 points.", "The absorption of a small sphere of it in water has no strong, clear peak between 0.5 and 5 eV, but rises to 59 μm² per μm³ by 5 eV. The sphere's plasmon needs ε₁ near −3.5 and a small ε₂.", "From 1.02 eV to 1.65 eV, ε₁ is negative for one polarisation and positive for another, and that is the widest of several such stretches. But to count as hyperbolic it has to be larger in size than ε₂ in both, and no such range is 0.05 eV wide. Within that stretch it comes nearest at 1.32 eV, where ε is −11 + 33i across c and 8.9 + 30i along c."]}, "run_times": {"this_property": ["r²SCAN single point with independent-particle optics (13 atoms, 375 k-points, 192 bands, k·p interpolation between the k-points): 4.0 min on 4 vCPUs (Intel Xeon)."]}}